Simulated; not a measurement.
{"formula": "AsPO4", "space_group": "Pnma", "property": "refractive index and optical absorption", "method": {"name": "r²SCAN+rVV10 by independent particles, moved to HSE06's gap, without excitons, local fields, phonons or spin–orbit coupling", "program": "our DFT code", "known_error": "In our tests on 54 crystals with direct gaps over 1.2 eV, it missed the refractive index measured below the gap by 3% on average, while Abbe numbers were about a quarter too high, and absorption near the edge was often only half the measured."}, "notes": ["Local fields would lower the index and the absorption most for light polarised perpendicular to its layers. In our tests on four layered semiconductors, that index less the one within the layers was 0.2 to 0.6 too high, so a large birefringence may be half the real one, and a small one many times too small or of the wrong sign.", "The onsets share the error of HSE06's gap. In our tests on 19 crystals other than halides to which it gave over 6 eV, HSE06 missed the measured gap, mostly an edge of absorption, by 0.65 eV on average, and was usually too narrow.", "Coordinates of k are in the reciprocal axes of the conventional cell.", "The remaining notes are on the crystal's structure and ground state.", "The gap in r²SCAN+rVV10 is typically 20 to 30% too narrow, by our tests."], "values": {"refractive_index_at_long_wavelengths": 1.79, "electronic_permittivity": 3.22, "refractive_index_at_589_nm": 1.82, "refractive_index_at_589_nm_by_polarisation": {"along a": 1.81, "along b": 1.85, "along c": 1.8}, "birefringence_at_long_wavelengths": 0.053, "birefringence_at_589_nm": 0.059, "abbe_number": 47, "onset_of_direct_absorption_at_1_per_μm_eV": 6.61, "onset_above_band_gap_eV": 0.12, "onset_of_direct_absorption_at_10_per_μm_eV": 6.73, "direct_absorption_at_589_nm_per_μm": 0, "efficiency_of_an_ideal_solar_cell_0.5_μm_thick_by_direct_absorption_percent": 0.0}, "structure": {"cell": {"a": 8.301, "b": 5.04, "c": 7.107}, "sites": [["As", "4c", 0.2495, 0.25, 0.1998], ["P", "4c", 0.0781, 0.25, 0.819], ["O", "4c", 0.2333, 0.25, 0.9457], ["O", "4c", 0.4208, 0.25, 0.5826], ["O", "8d", 0.0971, 0.0043, 0.6863]], "relaxed_in": "r²SCAN+rVV10", "starting_structure": "a measured one from the Crystallography Open Database"}, "ground_state": {"method": "r²SCAN+rVV10", "program": "our DFT code", "energy_above_hull_meV_per_atom": 0, "magnetic_order": "none"}, "notes_on_the_results": {"notes": ["Every transition is moved up by 1.03 eV, which makes the least direct gap 6.51 eV, as in HSE06. That is also its band gap, to within 0.02 eV.", "The transition across r²SCAN+rVV10's least direct gap, at a point near k = (0, 0.36, 0.19), is weak: its Kane energy 2|p|²/m is 0.15 eV, as a mean over polarisations (0.00 along a, 0.40 along b and 0.04 along c). The first transition at that point whose mean Kane energy is 1 eV or more lies 0.17 eV higher.", "Some polarisation reaches 1 per μm at 6.53 eV, and at 6.76 eV all of them do, a spread of 0.23 eV. By axis, it is first reached at 6.76 eV along a, 6.53 eV along b and 6.71 eV along c.", "Up to 14 eV, the mean ε₂, smoothed, has peaks of 5.0 at 7.7 eV and 3.1 at 9.6 eV.", "The remaining notes are on the crystal's structure and ground state.", "An estimate puts this formula's other structure higher. It rests on a stored DFT result in VASP's r²SCAN+D4, shifted by a fit to the scale of our DFT code's r²SCAN+rVV10. Only the shift depends on a structure that a learned potential relaxed."]}, "run_times": {"this_property": ["Our DFT code, HSE06 single point with band energies (24 atoms, 24 k-points, bands at 5 k-points): 56 s on 16 vCPUs (AMD EPYC).", "Our DFT code, r²SCAN+rVV10 single point with independent-particle optics, 2 runs (24 atoms, 60 k-points): 23 s (1 k-point for the optics, 44 empty bands) and 3.6 min (67 empty bands) on 4 vCPUs (AMD EPYC).", "Together these used 31 vCPU-minutes."]}}